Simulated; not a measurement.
{"formula": "Y8Zn2Ga", "space_group": "C2/m", "property": "electric field gradients and quadrupole couplings", "method": {"name": "r²SCAN", "program": "dft", "known_error": "In our tests on 74 crystals, none a known magnet or with a U, 83 quadrupole couplings lay typically 10% from the measured ones, but small ones can be far off, and in four salts with nearly degenerate d orbitals Fe's Mössbauer splittings were mostly 1.6 to 3 times too large."}, "notes": ["The gradients are for atoms at rest. Vzz is the tensor's principal value of largest size. A coupling is the size of eQVzz/h, for the isotope's tabulated quadrupole moment Q (Stone, IAEA, INDC(NDS)-0833, 2021). A site's number counts its element's sites in the structure's order.", "The gradients are those of the magnetic state, whose order, uneven filling of the orbitals or slight distortion can give a site a gradient or an asymmetry that the structure's symmetry forbids. Where it makes a site's atoms differ, the largest is given. An NQR line leaves out the hyperfine field of that order, which would split it."], "caution": "Some of these results are doubtful; see the notes after them.", "values": {"sites": {"Y1": {"Vzz_1e21_V_per_m2": -1.03, "asymmetry": 0.33}, "Y2": {"Vzz_1e21_V_per_m2": -2.93, "asymmetry": 0.17}, "Y3": {"Vzz_1e21_V_per_m2": -2.93, "asymmetry": 0.95}, "Y4": {"Vzz_1e21_V_per_m2": 2.34, "asymmetry": 0.04}, "Zn": {"Vzz_1e21_V_per_m2": -4.18, "asymmetry": 0.54, "isotope": "67Zn", "quadrupole_coupling_size_MHz": 12.3, "highest_NQR_line_MHz": 3.52}, "Ga": {"Vzz_1e21_V_per_m2": 2.48, "asymmetry": 0.22, "Vzz_axis": "at 60° to its shortest bond (to Y)", "isotope": "69Ga", "quadrupole_coupling_size_MHz": 10.2, "highest_NQR_line_MHz": 5.17}}}, "structure": {"cell": {"a": 18.002, "b": 5.146, "c": 6.85, "beta": 108.27}, "sites": [["Y", "4i", 0.0911, 0, 0.4584], ["Y", "4i", 0.169, 0, 0.9837], ["Y", "4i", 0.3012, 0, 0.6738], ["Y", "4i", 0.4727, 0, 0.2171], ["Zn", "4i", 0.321, 0, 0.2788], ["Ga", "2a", 0, 0, 0]], "relaxed_in": "r²SCAN", "starting_structure": "a calculated one from the Alexandria database"}, "ground_state": {"method": "r²SCAN", "program": "dft", "energy_above_hull_meV_per_atom": 56, "magnetic_order": "ferromagnetic", "kind_of_order_is_decided_in_this_method": false}, "notes_on_the_results": {"notes": ["By Löwdin's projections, Ga's p orbital along the axis of Vzz holds 0.89 electrons, and the two across it 0.93 each on average. These counts move charge from anions to cations, so they compare only between sites with like neighbours, and to about 0.03 electron. In our tests an imbalance of under 0.2 electron followed the gradient poorly.", "At Y1, Y2, Y3, Y4 and Zn, a coarser mesh of k-points may change the gradient by up to a quarter, or by 0.04 × 10²¹ V/m² where it is small.", "Where the asymmetry is near 1, Vzz's sign and axis say little.", "The remaining notes are on the crystal's structure and ground state.", "The magnetic order is undecided, since a rougher run with opposed spins, which are slight within the atomic spheres, ended near or below parallel spins and wasn't followed up. DFT often gives a metal weak moments that the real one lacks, so this one's may not be real."]}, "run_times": {"this_property": ["r²SCAN single point with electric field gradients, 2 runs (11 atoms, spin-polarised): 44 s (320 k-points) and 92 s (768 k-points) on 16 vCPUs (AMD EPYC).", "r²SCAN single point (11 atoms, 320 k-points, spin-polarised): 64 s on 16 vCPUs (AMD EPYC).", "Together these used 53 vCPU-minutes."]}}